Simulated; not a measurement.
{"formula": "V8GaC4", "space_group": "C2/m", "property": "relaxed structure and formation energy", "method": {"name": "r²SCAN", "program": "dft", "known_error": "On alloys and other crystals with few anions or none in our tests, it missed measured formation enthalpies by 0.05 eV per atom and volumes by 1.5% on average. Its competing phases and elements may have used any of our builds. Put on one zero, their energies agreed within 0.13 meV per atom in nine of ten, but about one magnetic run in fifty ended in another state."}, "notes": ["A learned potential took the relaxation's first steps, and DFT finished it. No distortion of lower symmetry was looked for, except any that an order of spins or orbitals brings, so the crystal may be unstable against one.", "The hull is built from a list of measured and predicted phases of these elements, in the same method. Most of those were relaxed by a learned potential and then loosely by DFT, which in a few left the potential's cell as it was.", "In our tests the cohesive energies of 22 transition metals missed by 0.4 eV per atom on average, and a compound carries its elements' errors in proportion.", "The states at the Fermi level are averaged over about 0.1 eV.", "A label such as V1 counts that element's sites, in the structure's order.", "The formation energy is relative to bcc V, α-Ga and graphite.", "Our list of phases has no other structure of this formula, so none was compared."], "values": {"formation_energy_eV_per_atom": -0.536, "energy_above_hull_meV_per_atom": 41, "cohesive_energy_eV_per_atom": 5.97, "band_gap_eV": 0.0, "states_at_fermi_level_per_eV_per_atom": 0.69, "unenhanced_sommerfeld_coefficient_mJ_per_K2_per_mol_of_atoms": 1.64, "density_g_per_cm3": 6.03, "volume_Å3_per_atom": 11.13, "magnetic_order": "none", "dimensions_of_bonding": 3, "is_polar": false, "nearest_neighbours_Å": {"V–C": 2.0, "V–Ga": 2.74}, "neighbours": {"V1": "3 C (2 at 2.00 and 1 at 2.02 Å), 1 Ga at 2.74 Å and 11 V at 2.79 to 2.86 Å", "V2 and V3": "3 C at 2.00 to 2.02 Å, 10 V at 2.79 to 2.92 Å and 2 Ga at 2.82 to 2.88 Å", "V4": "3 C (2 at 2.00 and 1 at 2.02 Å) and 12 V at 2.60 to 2.92 Å", "Ga": "10 V (2 at 2.74, 4 at 2.82 and 4 at 2.88 Å) and 2 Ga at 2.86 Å [cuboctahedron]", "C1 and C2": "6 V at 2.00 to 2.02 Å [CV₆ octahedron]"}, "lowest_mixture_of_other_formulas": [{"formula": "V2C", "space_group": "Pnma", "share_of_atoms": 0.692, "formation_energy_eV_per_atom": -0.572, "structure_is_by_analogy": true}, {"formula": "V2GaC", "space_group": "P6_3/mmc", "share_of_atoms": 0.308, "formation_energy_eV_per_atom": -0.586, "structure_is_from": "the Materials Project"}], "energy_above_that_mixture_meV_per_atom": 41}, "structure": {"cell": {"a": 13.731, "b": 2.862, "c": 9.438, "beta": 128.69}, "sites": [["V", "4i", 0.0398, 0, 0.7494], ["V", "4i", 0.2953, 0, 0.9233], ["V", "4i", 0.3312, 0, 0.6634], ["V", "4i", 0.381, 0, 0.4177], ["Ga", "2a", 0, 0, 0], ["C", "4i", 0.1453, 0, 0.461], ["C", "4i", 0.3331, 0, 0.1667]], "relaxed_in": "r²SCAN", "before_relaxation": {"source": "a calculated one from the Alexandria database", "space_group": "C2/m", "cell": {"a": 13.827, "b": 2.89, "c": 9.497, "beta": 128.91}, "sites": [["V", "4i", 0.0398, 0, 0.7479], ["V", "4i", 0.2953, 0, 0.924], ["V", "4i", 0.3312, 0, 0.6623], ["V", "4i", 0.3794, 0, 0.4164], ["Ga", "2a", 0, 0, 0], ["C", "4i", 0.1451, 0, 0.4608], ["C", "4i", 0.3328, 0, 0.167]]}}, "notes_on_the_results": {"notes": ["Through their 3 C, V1 and V4 each share an edge with 1 V, and corners with 13 V (V–C–V 88 to 179°). Through their 3 C, V2 and V3 each share edges with 3 V, and corners with 9 V (V–C–V 89 to 179°). That count leaves out Ga.", "The V₂C in the mixture lies 9 meV per atom below a measured form, which is in space group Pbcn (COD 1533881).", "No lower state came from starting with parallel or opposed spins. The first, coarse run had moments, which died in the relaxation."]}, "run_times": {"relaxation_and_ground_state": ["The learned potential PET-OMat, first guess at the structure, which DFT may not use (13 atoms): 7 s on 4 vCPUs (Intel Xeon).", "r²SCAN single point, 2 runs (13 atoms): 12 s (240 k-points, light settings) and 15 s (81 k-points, spin-polarised) on 4 vCPUs (AMD EPYC).", "r²SCAN single point, 17 runs: from 7 s to 59 s (both of those: 13 atoms, 240 k-points, spin-polarised, light settings) on 16 vCPUs, summing to 4.7 min.", "r²SCAN relaxation, 2 runs (13 atoms, 300 k-points, spin-polarised, 7 steps): 39 to 44 s each on 16 vCPUs.", "r²SCAN single point with band energies (13 atoms, 324 k-points, bands at 424 k-points): 19 s on 16 vCPUs (AMD EPYC).", "Together these used 1.8 vCPU-hours."]}}